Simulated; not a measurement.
{"formula": "MgZn4Al", "space_group": "F-43m", "property": "relaxed structure and formation energy", "method": {"name": "r²SCAN", "program": "dft", "known_error": "On alloys and other crystals with few anions or none in our tests, it missed measured formation enthalpies by 0.05 eV per atom and volumes by 1.5% on average. Its competing phases and elements may have used any of our builds. Put on one zero, their energies agreed within 0.13 meV per atom in nine of ten, but about one magnetic run in fifty ended in another state."}, "notes": ["A learned potential took the relaxation's first steps, and DFT finished it. No distortion of lower symmetry was looked for, except any that an order of spins or orbitals brings, so the crystal may be unstable against one.", "The hull is built from a list of measured and predicted phases of these elements, in the same method. Most of those were relaxed by a learned potential and then loosely by DFT, which in a few left the potential's cell as it was.", "The states at the Fermi level are averaged over about 0.1 eV.", "The formation energy is relative to hcp Mg, hcp Zn and fcc Al.", "Our list of phases has no other structure of this formula, so none was compared."], "structure": {"cell": {"a": 7.22}, "sites": [["Mg", "4a", 0, 0, 0], ["Zn", "16e", 0.6252, 0.6252, 0.6252], ["Al", "4c", 0.25, 0.25, 0.25]], "relaxed_in": "r²SCAN", "before_relaxation": {"source": "a calculated one from the Alexandria database", "space_group": "F-43m", "cell": {"a": 7.349}, "sites": [["Mg", "4a", 0, 0, 0], ["Zn", "16e", 0.6253, 0.6253, 0.6253], ["Al", "4c", 0.25, 0.25, 0.25]]}}, "values": {"formation_energy_eV_per_atom": -0.004, "energy_above_hull_meV_per_atom": 84, "cohesive_energy_eV_per_atom": 1.87, "band_gap_eV": 0.0, "states_at_fermi_level_per_eV_per_atom": 0.33, "unenhanced_sommerfeld_coefficient_mJ_per_K2_per_mol_of_atoms": 0.78, "density_g_per_cm3": 5.52, "volume_Å3_per_atom": 15.68, "magnetic_order": "none", "dimensions_of_bonding": 3, "is_polar": false, "nearest_neighbours_Å": {"Zn–Zn": 2.55, "Mg–Zn": 2.99, "Zn–Al": 2.99}, "neighbours": {"Mg": "12 Zn at 2.99 Å and 4 Al at 3.13 Å", "Zn": "6 Zn (3 at 2.55 and 3 at 2.56 Å), 3 Mg at 2.99 Å and 3 Al at 2.99 Å [icosahedron]", "Al": "12 Zn at 2.99 Å and 4 Mg at 3.13 Å"}, "lowest_mixture_of_other_formulas": [{"formula": "Mg2Zn11", "space_group": "Pm-3", "share_of_atoms": 0.619, "formation_energy_eV_per_atom": -0.084, "structure_is_from": "the Materials Project"}, {"formula": "MgZn2", "space_group": "P6_3/mmc", "share_of_atoms": 0.214, "formation_energy_eV_per_atom": -0.165, "structure_is_from": "the Materials Project"}, {"formula": "Al", "share_of_atoms": 0.167}], "energy_above_that_mixture_meV_per_atom": 84}, "notes_on_the_results": {"notes": ["No lower state came from starting with parallel or opposed spins."]}, "run_times": {"relaxation_and_ground_state": ["The learned potential PET-MAD, first guess at the structure, which DFT may not use (6 atoms): 15 s on 4 vCPUs (AMD EPYC).", "r²SCAN single point, 9 runs: from 4 s (6 atoms, 432 k-points, light settings) to 16 s (12 atoms, 256 k-points, spin-polarised, light settings) on 4 vCPUs, summing to 66 s.", "r²SCAN relaxation, 2 runs (6 atoms): 9 s (432 k-points, 5 steps) and 10 s (1,024 k-points, 4 steps) on 4 vCPUs (AMD EPYC).", "r²SCAN single point with band energies (6 atoms, 8×8×8 k-mesh, bands at 96 k-points): 11 s on 4 vCPUs (Intel Xeon).", "Together these used 7.4 vCPU-minutes."]}}